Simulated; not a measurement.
{"formula": "Mg14CoVO16", "space_group": "P4/mmm", "property": "effective masses", "method": {"name": "r²SCAN+U without spin–orbit coupling or phonons, as the bare bands' conductivity masses, averaged over each edge's carriers at 300 K", "program": "The DFT code and BoltzTraP2 26.3.1"}, "notes": ["A carrier's mass is the harmonic mean over directions.", "The distance to the next band is the least at one k-point, among the states within 0.1 eV of the edge.", "The moments are held in their order, which a real crystal may have lost at 300 K. Another order, even of nearly the same energy, can halve or double a heavy mass.", "Values are capped at 50 mₑ. A heavier mass is only rough, and the interpolation's noise can make it far too light.", "The calculated cell is nearly 32 copies of a smaller one. That folds the bands, so the next band can be the same one, brought from another wavevector.", "These masses can depend strongly on the U, and with the same U two codes differed by a quarter in one of our tests. Real carriers in such a crystal may hop as small polarons, which are left out.", "The remaining notes are on the crystal's structure and ground state.", "In our tests on oxides, the gap in r²SCAN with a U missed measured ones by 0.5 eV on average, and was about as often too wide as too narrow.", "r²SCAN+U can choose the wrong magnetic order, or give one to a crystal that really has none."], "caution": "Some of these results are doubtful; see the notes after them.", "structure": {"cell": {"a": 8.435, "c": 4.219}, "sites": [["Mg", "2e", 0, 0.5, 0.5], ["Mg", "4k", 0.2494, 0.2494, 0.5], ["Mg", "4l", 0.2498, 0, 0], ["Mg", "4n", 0.249, 0.5, 0], ["Co", "1b", 0, 0, 0.5], ["V", "1d", 0.5, 0.5, 0.5], ["O", "1a", 0, 0, 0], ["O", "1c", 0.5, 0.5, 0], ["O", "2f", 0, 0.5, 0], ["O", "4j", 0.2499, 0.2499, 0], ["O", "4m", 0.2525, 0, 0.5], ["O", "4o", 0.2453, 0.5, 0.5]], "relaxed_in": "r²SCAN+U (U = 2.3 eV on Co and 1 eV on V)", "starting_structure": "a calculated one from the Materials Project"}, "values": {"electron_mass_mₑ": "over 50", "electron_masses_by_direction_mₑ": {"in the ab plane": "over 50", "along c": "over 50"}, "electron_density_of_states_mass_mₑ": 20, "effective_density_of_conduction_states_at_300_K_per_cm3": 2.2e+21, "distance_to_the_next_conduction_band_of_its_spin_eV": 1.09, "hole_mass_mₑ": "over 50", "hole_masses_by_direction_mₑ": {"in the ab plane": "over 50", "along c": 30}, "hole_density_of_states_mass_mₑ": 28, "effective_density_of_valence_states_at_300_K_per_cm3": 3.7e+21, "distance_to_the_next_valence_band_of_its_spin_eV": 0.0}, "ground_state": {"method": "r²SCAN+U", "program": "dft", "energy_above_hull_meV_per_atom": 35, "magnetic_order": "antiferromagnetic"}, "notes_on_the_results": {"notes": ["Electrons: 1800 mₑ in the ab plane and 180 along c, with a harmonic mean of 460. Their density-of-states mass, with all bands and valleys, is 19.9 mₑ. At the edge's own wavevector, the next band of its spin lies 1.33 eV higher. Among the states within 0.1 eV of the edge, that vertical distance falls to about 1.09 eV.", "Holes: 290 mₑ in the ab plane and 30.1 along c, with a harmonic mean of 75. Their density-of-states mass, with all bands and valleys, is 27.7 mₑ. Two bands of one spin meet at the edge, to within 5 meV.", "The gap of these bands, 1.32 eV, is well under HSE06's, 2.49, but HSE06 can overstate the gaps of such compounds, so either may be the nearer.", "The remaining notes are on the crystal's structure and ground state.", "The lowest calculated mixture of competing phases rests on the fitted energy of Co, with which that metal's compounds are usually off by 0.1 eV for each of its atoms, and seldom by over 0.3. Alloys and other metal-rich compounds of Co are left out in r²SCAN+U, and one of them might lower the mixture."], "on_the_method": {"known_error": "We have no test on magnets or on bands as narrow as its electrons' and holes', whose masses depend strongly on the functional and the U, and whose real carriers often hop as small polarons."}}, "run_times": {"this_property": ["r²SCAN+U single point with band energies, 5 runs (64 atoms, 96 k-points, spin-polarised): from 50 s (bands at 1 k-point) to 6.3 min (bands at 320 k-points) on 16 vCPUs (AMD EPYC), summing to 16 min.", "BoltzTraP2, band interpolation and Boltzmann transport (64 atoms, 8 bands, 42 irreducible k-points): 3 s on 4 vCPUs (AMD EPYC).", "Together these used 4.3 vCPU-hours."]}}